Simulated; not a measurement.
{"formula": "ReCO4N3H6", "space_group": "P-1", "property": "orbital make-up of the electronic states", "method": {"name": "r²SCAN+rVV10, with Löwdin's projections of the states", "program": "our DFT code", "known_error": "In our tests on 61 crystals, our DFT code and VASP agreed within 0.05 eV on a centre and 1 point on a share nine times in ten, but another choice of orbitals often changes a share by 10 to 60% of itself, and typically moves a centre by 0.1 eV, or by 0.3 for an early metal's d and 0.7 for a metal's p."}, "notes": ["Our DFT code projects the states on free atoms' orbitals, made orthogonal by Löwdin's method, and our own script averages over energy, so counts and shares are approximate.", "A shell's centre is the mean energy of the middle 80% of its filled states, over all its element's atoms, and its marks are the means around their 10% and 90% points. Its count includes its share of the bonds, so a formally empty shell has one too.", "What a shell has below the lowest energy that is counted, as in the 2s bands of N, O and F, is left out, so its count can be short.", "Energies are from the valence-band top, and states are counted down to −12 eV. A shell may have gaps between its marks, so its centre is a mean and needn't be a level. Weight in a distant band can pull a mark far out, and the centre too.", "The shares of the highest filled and the lowest empty state are means over any states that are degenerate with them. Those within 0.3 eV can differ, since a flatter band nearby can outweigh that state.", "The rest of the states lies in shells that aren't named, such as most elements' outer s, or in no orbital, as between the atoms. Most metals' empty p shells aren't projected on, so their neighbours' counts and shares take in part of that weight.", "These states are calculated without spin–orbit coupling, which would split Re 5d.", "The remaining notes are on the crystal's structure and ground state.", "In a crystal of molecules, the gap in r²SCAN+rVV10 was typically 35 to 45% narrower than by G₀W₀ in our tests."], "values": {"filled_shells": {"Re 5d": {"electrons_per_atom": 3.9, "centre_eV": -4.58, "lower_mark_eV": -5.3, "upper_mark_eV": -4.2}, "C 2p": {"electrons_per_atom": 1.8, "centre_eV": -5.91, "lower_mark_eV": -8.5, "upper_mark_eV": -4.1}, "O 2p": {"electrons_per_atom": 4.7, "centre_eV": -2.44, "lower_mark_eV": -4.9, "upper_mark_eV": -1.0}, "N 2p": {"electrons_per_atom": 4.2, "centre_eV": -4.77, "lower_mark_eV": -9.1, "upper_mark_eV": -0.2}, "H 1s": {"electrons_per_atom": 0.5, "centre_eV": -7.19, "lower_mark_eV": -9.9, "upper_mark_eV": -5.7}}, "shares_within_0.3_eV_of_the_valence_band_top_percent": {"N 2p": 92, "O 2p": 6, "the rest": 1}, "shares_within_0.3_eV_of_the_conduction_band_bottom_percent": {"Re 5d": 49, "O 2p": 45, "H 1s": 1, "N 2p": 1, "the rest": 4}, "shares_of_the_highest_filled_state_percent": {"N 2p": 92, "O 2p": 6, "the rest": 2}, "shares_of_the_lowest_empty_state_percent": {"Re 5d": 49, "O 2p": 41, "H 1s": 4, "N 2p": 1, "the rest": 5}}, "structure": {"cell": {"a": 4.854, "b": 7.665, "c": 8.421, "alpha": 73.88, "beta": 88.98, "gamma": 80.75}, "sites": [["Re", "2i", 0.0039, 0.2564, 0.1825], ["C", "2i", 0.4508, 0.7528, 0.3225], ["O", "2i", 0.0655, 0.9649, 0.7351], ["O", "2i", 0.1242, 0.6595, 0.0195], ["O", "2i", 0.1394, 0.6067, 0.6946], ["O", "2i", 0.3617, 0.2455, 0.1845], ["N", "2i", 0.2729, 0.6337, 0.3553], ["N", "2i", 0.4509, 0.1921, 0.556], ["N", "2i", 0.467, 0.1816, 0.8314], ["H", "2i", 0.1764, 0.6088, 0.2603], ["H", "2i", 0.1912, 0.6043, 0.4694], ["H", "2i", 0.309, 0.1054, 0.5829], ["H", "2i", 0.3089, 0.1078, 0.8482], ["H", "2i", 0.4832, 0.7622, 0.0798], ["H", "2i", 0.4968, 0.7547, 0.5622]], "relaxed_in": "r²SCAN+rVV10", "starting_structure": "a measured one from the Crystallography Open Database"}, "ground_state": {"method": "r²SCAN+rVV10", "program": "our DFT code", "energy_above_hull_meV_per_atom": 21, "magnetic_order": "none"}, "run_times": {"this_property": ["Our DFT code, r²SCAN+rVV10 single point with density of states (30 atoms, 72 k-points, 672-point k-mesh for the density of states): 55 s on 16 vCPUs (AMD EPYC)."]}}